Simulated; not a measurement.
{"formula": "K3Pu2ZrS6", "space_group": "C2/m", "property": "orbital make-up of the electronic states", "method": {"name": "r²SCAN+rVV10, with Löwdin's projections of the states", "program": "our DFT code", "known_error": "In our tests on 61 crystals, our DFT code and VASP agreed within 0.05 eV on a centre and 1 point on a share nine times in ten, but another choice of orbitals often changes a share by 10 to 60% of itself, and typically moves a centre by 0.1 eV, or by 0.3 for an early metal's d and 0.7 for a metal's p."}, "notes": ["Our DFT code projects the states on free atoms' orbitals, made orthogonal by Löwdin's method, and our own script averages over energy, so counts and shares are approximate.", "A shell's centre is the mean energy of the middle 80% of its filled states, over all its element's atoms, and its marks are the means around their 10% and 90% points. Its count includes its share of the bonds, so a formally empty shell has one too.", "Energies are from the Fermi level, and states are counted down to −12 eV, or −17 for K 3p, Pu 6d, Zr 4d and S 3p. A shell may have gaps between its marks, so its centre is a mean and needn't be a level. Weight in a distant band can pull a mark far out, and the centre too.", "In reality the 5f states of Pu are much changed by spin–orbit coupling and by correlation, which are left out, so their figures are only a rough guide.", "Densities of states are of both spins, and are converged to about 5%, except beside narrow peaks and in dips. Those at the Fermi level are averaged over about 0.1 eV, so beside a steep edge they take in its tail.", "The empty d shell of K isn't projected on, though those of Ca, Sr and Ba are. So the other atoms' figures take in part of that weight, and can read up to about a fifth higher than they would beside one of those three.", "The rest of the states lies in shells that aren't named, such as most elements' outer s, or in no orbital, as between the atoms. Most metals' empty p shells aren't projected on, so their neighbours' counts and shares take in part of that weight.", "The d shell of Pu is wide enough to take in part of the neighbours' states, so its weight in the filled states and at the Fermi level can be too high.", "The remaining notes are on the crystal's structure and ground state.", "A partly filled 5f shell has several states in r²SCAN, and a calculation can end in one that is up to 0.1 eV per atom above the lowest, with another gap and another ranking of the magnetic orders. In our tests, r²SCAN's volumes for metals with moments on plutonium ran from 6% too small to 10% too large.", "The ground state's moments on plutonium are the spins alone, without the orbital moments that spin–orbit coupling brings. The real moments on plutonium, and their order, may be quite different, and in many such metals they vanish.", "DFT can miss strong correlation in the 5f bands of plutonium, so the real states at the Fermi level may be quite different.", "r²SCAN+rVV10 can give a metal moments that are too large, or that the real one lacks, and can choose the wrong order."], "caution": "The crystal's structure or ground state is in some doubt; see the notes after the results.", "structure": {"cell": {"a": 6.916, "b": 12.13, "c": 7.621, "beta": 107.97}, "sites": [["K", "2a", 0, 0, 0], ["K", "4g", 0, 0.3297, 0], ["Pu", "4h", 0, 0.1659, 0.5], ["Zr", "2d", 0, 0.5, 0.5], ["S", "4i", 0.2529, 0, 0.7052], ["S", "8j", 0.2241, 0.3439, 0.7036]], "relaxed_in": "r²SCAN+rVV10", "starting_structure": "a calculated one from the Alexandria database"}, "values": {"filled_shells": {"K 3p": {"electrons_per_atom": 6.0, "centre_eV": -15.14, "lower_mark_eV": -15.3, "upper_mark_eV": -14.8}, "Pu 6d": {"electrons_per_atom": 2.0, "centre_eV": null, "lower_mark_eV": null, "upper_mark_eV": -2.9}, "Pu 5f": {"electrons_per_atom": 5.4, "centre_eV": -0.99, "lower_mark_eV": -2.5, "upper_mark_eV": -0.5}, "Zr 4d": {"electrons_per_atom": 2.6, "centre_eV": null, "lower_mark_eV": null, "upper_mark_eV": -0.9}, "S 3p": {"electrons_per_atom": 4.8, "centre_eV": -3.91, "lower_mark_eV": -5.1, "upper_mark_eV": -3.0}}, "states_at_the_fermi_level_per_eV_per_atom": 0.39, "mean_states_per_eV_per_atom_in_ranges_from_the_fermi_level": {"−1.5 to 0 eV": 0.55, "−0.3 to 0 eV": 0.27, "0 to 0.3 eV": 0.44, "0 to 1.5 eV": 0.5}, "shares_at_the_fermi_level_percent": {"Pu 5f": 62, "Zr 4d": 20, "Pu 6d": 9, "S 3p": 5, "the rest": 5}, "states_at_the_fermi_level_per_eV_per_atom_of_its_element": {"Pu 6d": 0.2, "Pu 5f": 1.43, "Zr 4d": 0.92, "S 3p": 0.038}}, "ground_state": {"method": "r²SCAN+rVV10", "program": "our DFT code", "energy_above_hull_meV_per_atom": 9, "magnetic_order": "ferromagnetic", "kind_of_order_is_decided_in_this_method": false}, "notes_on_the_results": {"notes": ["Part of Pu 6d lies far down, among the s bands, which pull its lower mark down to −13.7 eV, and can pull its centre too, which comes out at −6.04 eV, so neither is given as a value.", "Part of Zr 4d lies far down, among the s bands, which pull its lower mark down to −9.8 eV, and can pull its centre too, which comes out at −4.29 eV, so neither is given as a value.", "Within 1.5 eV of the Fermi level the density of states, per eV and atom and averaged over about 0.1 eV, is highest (1.45) at −0.65 eV. It stays above half of that from −0.78 to −0.53 eV. Within 1.5 eV of the Fermi level it is lowest (0.006) at +1.30 eV.", "The remaining notes are on the crystal's structure and ground state.", "The magnetic order is undecided, since the lowest states are too close to rank with confidence."]}, "run_times": {"this_property": ["Our DFT code, r²SCAN+rVV10 single point with density of states (12 atoms, 180 k-points, 1,296-point k-mesh for the density of states, spin-polarised): 2.9 min on 16 vCPUs (Intel Xeon)."]}}